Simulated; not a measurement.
{"formula": "Fe4O5", "space_group": "Cmc2_1", "property": "the elastic constants, and the bulk, shear and Young's moduli", "method": {"name": "small strains, starting from the crystal as relaxed in PBE", "program": "our DFT code", "run_in": "PBE", "as_run": ["Our DFT code strained the relaxed crystal, in PBE."], "in_general": "The cell is strained slightly along each independent direction, its atoms are relaxed, and the elastic constants are read from the stresses, in the ground state's own method and magnetic order. The moduli are Hill's means for a dense polycrystal at 0 K. They say how a perfect crystal gives at first, and nothing of when it yields or breaks. Our DFT code, VASP or ABINIT gives the forces and stresses, and our own scripts fit the constants to them. Outside our DFT code they also relax the atoms, and they correct VASP's stress for its cutoff.", "caveats": ["The ground state's runs didn't search the filling of the open d or f shell, so a state of lower energy, perhaps with a gap, may have been missed."]}, "notes": ["Our DFT code strained the relaxed crystal, in PBE."], "structure": {"cell": {"a": 2.822, "b": 9.94, "c": 12.711}, "sites": [["Fe", "4a", 0, 0.0057, 0], ["Fe", "4a", 0, 0.2376, 0.1287], ["Fe", "4a", 0, 0.2521, 0.8713], ["Fe", "4a", 0, 0.4913, 0.2509], ["O", "4a", 0, 0.126, 0.3019], ["O", "4a", 0, 0.1536, 0.7144], ["O", "4a", 0, 0.3475, 0.0021], ["O", "4a", 0, 0.3983, 0.4], ["O", "4a", 0, 0.4169, 0.6137]], "relaxed_in": "PBE", "starting_structure": "a measured one from the Crystallography Open Database"}, "values": {"bulk_modulus_in_GPa": 174, "shear_modulus_in_GPa": 56, "Young's_modulus_in_GPa": 152}, "notes_on_the_results": {"notes": ["Elastic constants in GPa (atoms relaxed under strains of about 2%, x along a and y in the plane of a and b): C₁₁ = 290, C₁₂ = 131, C₁₃ = 114, C₂₂ = 302, C₂₃ = 140, C₃₃ = 225, C₄₄ = 56.8, C₅₅ = 33.6, C₆₆ = 59.5.", "A polycrystal, by Hill's mean: bulk modulus 174 GPa, shear modulus 56.2 GPa, Young's modulus 152 GPa, Poisson's ratio 0.35."]}, "run_times": {"this_calculation": ["Our DFT code, PBE relaxation in a fixed cell for the elastic constants, 4 runs (18 atoms, 2,000 k-points, spin-polarised): from 24 min (9 steps) to 28 min (12 steps) on 32 vCPUs (AMD EPYC), summing to 1.8 h.", "Our DFT code, PBE relaxation in a fixed cell for the elastic constants, 3 runs (18 atoms, 2,000 k-points, spin-polarised): from 11 min (3 steps) to 37 min (14 steps) on 16 vCPUs (AMD EPYC), summing to 81 min.", "Together these used 78 vCPU-hours."]}}